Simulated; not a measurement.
{"formula": "V2Au", "space_group": "C2/m", "property": "Mössbauer parameters", "of": {"nucleus": "197Au"}, "method": {"name": "r²SCAN", "program": "dft", "known_error": "Those of linear gold(I) were 11 to 38% too small, and those of square-planar gold(III) up to 1.9 mm/s off, most of all where the measured one is near zero. These runs use the DFT code's usual PAW data, as the ground state did."}, "notes": ["The hyperfine field rests on the calculated magnetic order, leaves out its orbital and dipolar parts, which can be as large, and isn't given as a value. It has hardly been tested at this nucleus, and may be several times off.", "Spin–orbit coupling is left out, which can move the gradients at and beside Au. In our tests it moved some heavy elements' by next to nothing, and Bi's in Bi₂Se₃ by over half.", "The gradients are those of the magnetic state, whose order, uneven filling of the orbitals or slight distortion can give a site a gradient or an asymmetry that the structure's symmetry forbids.", "The line was fitted to shifts from −1.47 to +2.45 mm/s, so one outside that range may be further off.", "The remaining notes are on the crystal's structure and ground state.", "r²SCAN can give a metal moments that are too large, or that the real one lacks, and can choose the wrong order."], "caution": "The crystal's structure or ground state is in some doubt; see the notes after the results.", "values": {"sites": {"Au": {"isomer_shift_mm_per_s": null, "quadrupole_splitting_mm_per_s": 1.94, "Vzz_1e21_V_per_m2": 17.5, "asymmetry": 0.53, "Vzz_axis": "along b", "contact_hyperfine_field_T": null}}}, "structure": {"cell": {"a": 9.336, "b": 3.226, "c": 6.228, "beta": 108.3}, "sites": [["V", "4i", 0.0116, 0, 0.225], ["V", "4i", 0.3384, 0, 0.9353], ["Au", "4i", 0.3378, 0, 0.3985]], "relaxed_in": "r²SCAN", "starting_structure": "a calculated one from the Alexandria database"}, "ground_state": {"method": "r²SCAN", "program": "dft", "energy_above_hull_meV_per_atom": 71, "magnetic_order": "antiferromagnetic"}, "notes_on_the_results": {"notes": ["The parameters are for atoms at rest. Velocities are for the γ ray of 77.3 keV. The splitting has the sign of eQVzz, for the ground level's tabulated quadrupole moment Q of +547 mb (Stone, IAEA, INDC(NDS)-0833, 2021).", "At Au the isomer shift comes out as +3.87 mm/s.", "At Au the calculation gives a contact hyperfine field of size 9.4 T.", "By Löwdin's projections in the DFT code, Au's d orbitals hold 9.59 electrons, and dxy + dx²−y² − (dxz + dyz)/2 − dz² is −0.04, with z along the axis of Vzz. These counts move charge from anions to cations, so they compare only between sites with like neighbours, and to about 0.03 electron. A positive imbalance makes Vzz more positive, but uneven p orbitals, which aren't counted, often outweigh it.", "The isomer shift is against a source in Pt, from the density at the nucleus by a straight line that is fitted to the measured shifts of 12 sites. It misses those by nearly a fifth of their range, so the shift isn't given as a value.", "The remaining notes are on the crystal's structure and ground state.", "In its magnetic order, a distortion strains the crystal by up to 0.4%, which is averaged out in the structure that is given."]}, "run_times": {"this_property": ["r²SCAN single point with electric field gradients (12 atoms, 1,170 k-points, spin-polarised): 4.5 min on 16 vCPUs (Intel Xeon).", "r²SCAN single point with electric field gradients on a coarser k-mesh as a check (12 atoms, 560 k-points, spin-polarised): 2.9 min on 16 vCPUs (Intel Xeon).", "r²SCAN single point (12 atoms, 576 k-points, spin-polarised): 65 s on 16 vCPUs (AMD EPYC).", "Together these used 2.2 vCPU-hours."]}}